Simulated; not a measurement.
{"formula": "Sm2Ti2O5S2", "space_group": "I4/mmm", "property": "a U for most anions' p and metals' d shells, and the gap", "method": {"name": "ACBN0, starting from the crystal as relaxed in r²SCAN", "program": "Octopus 16.4; Quantum ESPRESSO 7.5", "run_in": "PBEsol+U by ACBN0", "as_run": ["Octopus calculated a U, less its J, for each shell below, from its own orbitals and occupations by ACBN0, self-consistently in PBEsol, without spin or spin–orbit coupling and with no atom moved."], "by_quantity": ["band gap: PBEsol with ACBN0's U's"], "in_general": "ACBN0 gives most anions' p shells and most metals' filled or filling d shells a U, from their Hartree–Fock energy, self-consistently in PBEsol without spin–orbit coupling. Its orbitals aren't orthogonalised, which can change gaps by 1 eV. A magnet starts from its ground state's order, and its orbitals' states aren't searched. On 67 crystals, four magnetic, our tests missed measured gaps by 0.5 eV on average, and by up to 2.4. Octopus calculates the U's and the bands, and Quantum ESPRESSO checks the gap with the same U's. Our own scripts read the gaps from them.", "caveats": ["Our PAW files hold the 4f electrons of Sm in the core, as those of a trivalent ion, so its 4f moments and levels are left out unless a method treats that shell by name."]}, "notes": ["Octopus calculated a U, less its J, for each shell below, from its own orbitals and occupations by ACBN0, self-consistently in PBEsol, without spin or spin–orbit coupling and with no atom moved.", "The band edges were sought on the k-mesh, and at the ground state's own edges and nearest valleys.", "The 4f electrons of Sm are held in the core, so their levels are left out of the gap.", "The pseudopotential of Sm was made with PBE."], "values": {"band_gap_by_ACBN0_in_eV": 0.91, "mean_U_of_the_most_electronegative_anion's_p_shell_by_ACBN0_in_eV": 6.8}, "structure": {"cell": {"a": 3.816, "c": 23.136}, "sites": [["Sm", "4e", 0, 0, 0.3344], ["Ti", "4e", 0, 0, 0.0776], ["O", "2a", 0, 0, 0], ["O", "8g", 0, 0.5, 0.0972], ["S", "4e", 0, 0, 0.2038]], "relaxed_in": "r²SCAN", "starting_structure": "a measured one from the Crystallography Open Database"}, "notes_on_the_results": {"notes": ["Hubbard U: Ti 3d 0.65, O1 2p 7.00, O2 2p 6.77 and S 3p 2.33 eV. No other shell gets one. A state counts towards a U by its share on that shell, so the U is smaller, often by half, where the shell's band mixes with another.", "Band gap: those U's give 0.91 eV (Quantum ESPRESSO, which checks it, gives 0.93 eV). It is direct. In plain PBEsol, on the same structure, the gap is 0.78 eV."]}, "run_times": {"this_calculation": ["Octopus, PBEsol ACBN0 self-consistent DFT+U ground state with a second run without U (11 atoms, 32 k-points, 32×70×24 real-space grid): 14 min on 16 vCPUs (AMD EPYC)."]}}